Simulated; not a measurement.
{"formula": "TaRuAs", "space_group": "F-43m", "property": "point defect", "of": {"defect": "Ge on As's site"}, "method": {"name": "r²SCAN supercell at one k-point, searched from several starting structures in PBEsol, corrected for its size, and set against HSE06's band edges", "program": "VASP 6.6.1, with our DFT code for the band edges and the permittivity, and pydefect 0.10.1 for the correction", "known_error": "Twenty-four acceptors' levels were 0.26 eV from measured ones on average, and mostly too deep; formation energies were 0.5 eV off for Schottky and Frenkel pairs, nearly all in halides, and a like calculation of neutral oxygen vacancies was 0.8 eV off."}, "notes": ["Charges from +1 to −1 were calculated, in a supercell of 48 atoms whose images lie 10.3 Å apart. There, at one mean-value k-point, away from Γ, VASP relaxed eight defect structures with PBEsol, and then, with r²SCAN, the best at each charge that the defect held. A relaxation stops, often at its first step in the second functional, once it is predicted to gain under 4 meV more in the first or 8 meV in the second, and that gain is counted. One that runs out of steps may have up to 50 meV left. The size correction (after Kumagai and Oba) uses a static permittivity of 29.", "This method can miss carriers that trap themselves on low-spin Co in its oxides, so it may miss one on Ru here, and a shallow level may in truth be deep.", "Only the nearest neighbours are listed, so longer bonds may be left out."], "structure": {"cell": {"a": 5.934}, "sites": [["Ta", "4a", 0, 0, 0], ["Ru", "4c", 0.25, 0.25, 0.25], ["As", "4b", 0.5, 0.5, 0.5]], "relaxed_in": "r²SCAN", "starting_structure": "a calculated one from the Alexandria database"}, "values": {"host_band_gap_eV": 1.33, "stable_charges": [0, -1], "transition_levels": [{"charges": "0/-1", "above_valence_band_eV": 0.01, "below_conduction_band_eV": 1.32, "kind": "shallow acceptor"}], "formation_energy_with_fermi_level_at_valence_band_top_eV": {"0": 0.99, "-1": 1.0}, "formation_energy_with_fermi_level_in_mid_gap_eV": 0.34, "growth_for_these_energies": {"favours_the_defect": "most", "chemical_potentials_from_elements_at_0_K_eV": {"Ge": -0.46, "As": -0.53}, "in_equilibrium_with": ["solid TaAs from the Materials Project", "solid Ta₂Ru₃Ge₂ from OQMD"]}}, "ground_state": {"method": "r²SCAN", "program": "our DFT code", "energy_above_hull_meV_per_atom": 0, "magnetic_order": "none"}, "notes_on_the_results": {"notes": ["Aligned by the mean electrostatic potential, HSE06's valence-band top lies 0.28 eV below r²SCAN's, and its conduction-band bottom 0.18 eV above r²SCAN's, whose gap is 0.87 eV with the supercell's settings. These values leave out spin–orbit coupling, which narrows the ground state's gap by 0.02 eV. Unless it is said below, a deep level stays put while those edges move, so its depth changes by that edge's shift.", "The level (0/−1) is shallow: no deeper state of its hole was found by a search that began in PBEsol, and a hydrogen-like model with a calculated band mass of 0.68 free-electron masses binds it by roughly 0.011 eV.", "At a charge of −1, it has 4 Ru at 2.59 Å and 6 Ta at 2.95 Å, where As had 4 Ru at 2.57 Å and 6 Ta at 2.97 Å.", "With the Fermi level less than 0.32 eV below the conduction-band bottom its energy is below zero, so it would form until it had pushed the Fermi level back.", "The remaining notes are on the crystal's structure and ground state.", "At its size, the gap in r²SCAN is typically 20 to 40% too narrow, by our tests, and can be under half the real one."]}, "run_times": {"this_property": ["Our DFT code, r²SCAN single point (3 atoms, 6×6×6 k-mesh): 5 s on 4 vCPUs (Intel Xeon).", "Our DFT code, HSE06 single point with band energies (3 atoms, 7×7×7 k-mesh, bands at 4 k-points): 38 s on 16 vCPUs (AMD EPYC).", "Our DFT code, r²SCAN single point with band energies (3 atoms, 7×7×7 k-mesh, bands at 4 k-points): 4 s on 4 vCPUs (AMD EPYC).", "Our DFT code, r²SCAN DFPT Γ-point phonons, permittivity and Born charges with their ground state (3 atoms, 432 k-points, further k-points of its own for the field's response): 23 s on 4 vCPUs (AMD EPYC).", "pydefect, finite-size charge corrections, 7 runs: 3 s each on 4 vCPUs (AMD EPYC), summing to 21 s.", "Its runs, timed or not, include those on the perfect crystal, and any on an element, but not those behind its hull of competing phases."]}}